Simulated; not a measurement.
{"formula": "RhPt", "space_group": "R-3m", "property": "relaxed structure and formation energy", "method": {"name": "r²SCAN", "program": "dft", "known_error": "On alloys and other crystals with few anions or none in our tests, it missed measured formation enthalpies by 0.05 eV per atom and volumes by 1.5% on average. Its competing phases and elements may have used any of our builds. Put on one zero, their energies agreed within 0.13 meV per atom in nine of ten, but about one magnetic run in fifty ended in another state."}, "notes": ["A learned potential took the relaxation's first steps, and DFT finished it. No distortion of lower symmetry was looked for, except any that an order of spins or orbitals brings, so the crystal may be unstable against one.", "The values with spin–orbit coupling rest on a further run, with no atom moved. All the others leave it out.", "The hull is built from a list of measured and predicted phases of these elements, in the same method. Most of those were relaxed by a learned potential and then loosely by DFT, which in a few left the potential's cell as it was.", "In our tests the cohesive energies of 22 transition metals missed by 0.4 eV per atom on average, and a compound carries its elements' errors in proportion.", "The states at the Fermi level are averaged over about 0.1 eV.", "The formation energy is relative to fcc Rh and fcc Pt."], "values": {"formation_energy_eV_per_atom": -0.009, "energy_above_hull_meV_per_atom": 20, "cohesive_energy_eV_per_atom": 5.57, "band_gap_eV": 0.0, "states_at_fermi_level_per_eV_per_atom": 1.58, "unenhanced_sommerfeld_coefficient_mJ_per_K2_per_mol_of_atoms": 3.72, "density_g_per_cm3": 17.02, "volume_Å3_per_atom": 14.54, "magnetic_order": "none", "formation_energy_with_spin_orbit_eV_per_atom": -0.007, "band_gap_with_spin_orbit_eV": 0.0, "states_at_fermi_level_with_spin_orbit_per_eV_per_atom": 1.54, "dimensions_of_bonding": 3, "is_polar": false, "nearest_neighbours_Å": {"Rh–Rh": 2.63, "Pt–Pt": 2.74}, "neighbours": {"Rh": "9 Rh (3 at 2.63 and 6 at 2.74 Å) and 3 Pt at 2.75 Å [cuboctahedron]", "Pt": "9 Pt (6 at 2.74 and 3 at 2.84 Å) and 3 Rh at 2.75 Å [cuboctahedron]"}, "lowest_mixture_of_other_formulas": [{"formula": "RhPt2", "space_group": "Immm", "share_of_atoms": 0.577, "formation_energy_eV_per_atom": -0.028, "structure_is_from": "Alexandria"}, {"formula": "Rh8Pt3", "space_group": "C2/m", "share_of_atoms": 0.423, "formation_energy_eV_per_atom": -0.024, "structure_is_by_analogy": true}], "energy_above_that_mixture_meV_per_atom": 17}, "structure": {"cell": {"a": 2.735, "c": 26.922}, "sites": [["Rh", "6c", 0, 0, 0.1276], ["Pt", "6c", 0, 0, 0.3772]], "relaxed_in": "r²SCAN", "before_relaxation": {"source": "a calculated one from the Alexandria database", "space_group": "R-3m", "cell": {"a": 2.755, "c": 27.238}, "sites": [["Rh", "6c", 0, 0, 0.1276], ["Pt", "6c", 0, 0, 0.3771]]}}, "notes_on_the_results": {"notes": ["The crystal lies 20 meV per atom above another structure of this formula, one from Alexandria in space group I4_1/amd. That structure has a formation energy of −0.029 eV per atom and 14.5 Å³ per atom, and is listed with 4 atoms in its primitive cell. On its own mesh of k-points, that structure's gap is zero in r²SCAN.", "Weak moments appear on a coarse mesh of k-points, but not on the finest."]}, "run_times": {"relaxation_and_ground_state": ["The learned potential PET-MAD, first guess at the structure, which DFT may not use (4 atoms): 11 s on 4 vCPUs (Intel Xeon).", "r²SCAN single point, 14 runs: from 3 s (4 atoms, 169 k-points, spin-polarised) to 9 s (8 atoms, 361 k-points, spin-polarised, light settings) on 4 vCPUs (AMD EPYC), summing to 76 s.", "r²SCAN single point, 3 runs (8 atoms, 392 k-points, spin-polarised, light settings): 10 to 16 s each on 16 vCPUs (Intel Xeon), summing to 37 s.", "r²SCAN relaxation, 2 runs (4 atoms, 784 k-points, spin-polarised, 5 steps): 11 to 14 s each on 4 vCPUs (AMD EPYC).", "r²SCAN relaxation, 3 runs (4 atoms, 3,456 k-points, 5 steps): from 13 s to 36 s (both of those: spin-polarised) on 16 vCPUs, summing to 62 s.", "r²SCAN single point with band energies (4 atoms, 784 k-points, bands at 338 k-points): 7 s on 4 vCPUs (AMD EPYC).", "r²SCAN single point with density of states (4 atoms, 2,646 k-points): 9 s on 4 vCPUs (AMD EPYC).", "r²SCAN+SOC single point with density of states (4 atoms, 2,646 k-points): 21 s on 16 vCPUs (Intel Xeon).", "Together these used 41 vCPU-minutes."]}}